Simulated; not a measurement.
{"formula": "PuBr3Cl", "space_group": "Imma", "property": "altermagnetism and spin splitting", "method": {"name": "r²SCAN+rVV10", "program": "dft", "known_error": "Its classing of a given order agreed with a second analysis for all 137 antiferromagnets in our tests, so it is as sure as the calculated order and structure."}, "notes": ["These values belong to the calculated collinear order, which may well not be the real one, and another order would have others.", "The values leave out spin–orbit coupling.", "The remaining notes are on the crystal's structure and ground state.", "A partly filled 5f shell has several states in r²SCAN, and a calculation can end in one that is up to 0.1 eV per atom above the lowest, with another gap and another ranking of the magnetic orders.", "The moments on plutonium are the spins alone, without the orbital moment, which opposes the spin and is usually as large or larger. The real moments on plutonium, and their order, may be quite different, or they may vanish.", "r²SCAN puts the filled 5f levels of plutonium too high and the empty ones too low, so the real gap may be much wider than r²SCAN's, as it was by 1.5 to 2 eV in our tests of three dioxides.", "With spin–orbit coupling a gap in r²SCAN+rVV10 is usually too narrow, so it needn't be nearer the real one than the gap without.", "r²SCAN+rVV10 can choose the wrong magnetic order, or give one to a crystal that really has none."], "caution": "The crystal's structure or ground state is in some doubt; see the notes after the results.", "values": {"is_altermagnet": false, "largest_spin_moment_within_a_sphere_μB": 4.06, "best_other_order_less_best_altermagnet_meV_per_magnetic_atom": -2.3}, "structure": {"cell": {"a": 8.44, "b": 9.073, "c": 8.646}, "sites": [["Pu", "4c", 0.25, 0.25, 0.25], ["Br", "4e", 0, 0.25, 0.0324], ["Br", "8g", 0.25, 0.5427, 0.25], ["Cl", "4e", 0, 0.25, 0.4431]], "relaxed_in": "r²SCAN+rVV10", "starting_structure": "a calculated one from the Alexandria database"}, "ground_state": {"method": "r²SCAN+rVV10", "program": "dft", "energy_above_hull_meV_per_atom": 46, "magnetic_order": "antiferromagnetic", "kind_of_order_is_decided_in_this_method": false}, "notes_on_the_results": {"notes": ["In the calculated order, spins are parallel out to 4.22 Å, and opposed in half of the Pu–Pu pairs at 6.27 Å and in half at 7.55 Å. The real crystal's pattern can be another.", "It isn't an altermagnet, since a translation takes one spin's atoms to the other's, which makes the two spins' bands the same at every k-point. Of the orders that were searched, the best altermagnet lies 2.3 meV per Pu higher. That compares the best order of each sort on the structure and k-points of the search's rougher runs, and so leaves out what each gains by relaxing.", "The remaining notes are on the crystal's structure and ground state.", "The magnetic order is undecided, since the lowest states are too close to rank with confidence.", "The gap depends on the order: in r²SCAN+rVV10 and on the same k-points, another state, with a net moment of 4.0 μB per formula unit, has a gap that is 0.13 eV narrower."]}}